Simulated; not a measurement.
{"series": "Fluorite oxides with 2 C on cation sites, in a cell of 32 formula units, stress-free", "what_changes": "the host", "about": "These values are gathered from the members' own records, and the series may have further members that aren't given here. A pair of members is compared in the methods that have both. The methods disagree on it if two put it in opposite orders, each by more than any stated margin, and it's otherwise too close to tell if one is within that margin. Signs are counted likewise. A percentage is null where the mean size is within the margin. Agreement between methods doesn't show that they're right.", "quantities": [{"quantity": "the monoclinic (P2₁/c) phase's energy over the polar phase's, in meV per formula unit"}, {"quantity": "the tetragonal (P4₂/nmc) phase's energy over the polar phase's, in meV per formula unit"}, {"quantity": "the polar phase's gap, in eV", "methods_and_checks": ["DFT, from structures that the learned potential PET-MAD proposed. Each semilocal functional has its own relaxations, and any other method is a single point on those of r²SCAN+rVV10. The gap counts a defect's level. The nearest checks against measurements follow. The HSE06 gap, against a film of Hf0.5Zr0.5O2: 6% too high on 1 value (mark 10%). This met our marks."], "members": [{"member": "Hf0.5Zr0.5O2", "PBEsol": 3.67}, {"member": "HfO2", "PBEsol": 3.87}, {"member": "ZrO2", "PBEsol": 3.61}], "agreement": {"margin": 0.03, "all methods": {"on_each_member's_sign": {"agree": 3, "disagree": 0}, "on_each_pair's_order": {"agree": 3, "disagree": 0}}}}, {"quantity": "the barrier to uniform reversal by the tetragonal structure, in meV per formula unit"}, {"quantity": "the barrier to uniform reversal across the cation planes, in meV per formula unit"}, {"quantity": "the barrier on the lowest free path found, in meV per formula unit"}, {"quantity": "the polarisation that reverses by the tetragonal structure, in μC/cm²", "methods_and_checks": ["DFT, from structures that the learned potential PET-MAD proposed. Each semilocal functional has its own relaxations, and any other method is a single point on those of r²SCAN+rVV10. The nearest checks against measurements follow, for r²SCAN+rVV10. The polarisation by the tetragonal route, against spontaneous ones inferred from Y-doped HfO2 films: 12% off on 3 values (mark 20%). This met our marks. That polarisation, against √3 times the remanent one of (111) HfO2 films with Ce, Y or Zr: 2.1 times as large on 5 values (mark 20%); the changes are 46% off; 2 of 2 go the right way. This missed our marks. A remanent value counts only the part of a film that is polar and switches."], "members": [{"member": "Hf0.5Zr0.5O2", "PBEsol": 50.7}, {"member": "HfO2", "PBEsol": 50.7}, {"member": "ZrO2", "PBEsol": 50.3}], "agreement": {"margin": 0.3, "all methods": {"on_each_member's_sign": {"agree": 3, "disagree": 0}, "on_each_pair's_order": {"agree": 2, "disagree": 0, "too_close_to_tell": 1}}}}, {"quantity": "the polarisation that reverses across the cation planes, in μC/cm²", "methods_and_checks": ["DFT, from structures that the learned potential PET-MAD proposed. Each semilocal functional has its own relaxations, and any other method is a single point on those of r²SCAN+rVV10. The nearest checks against measurements follow, for r²SCAN+rVV10. The polarisation by the tetragonal route, against spontaneous ones inferred from Y-doped HfO2 films: 12% off on 3 values (mark 20%). This met our marks. That polarisation, against √3 times the remanent one of (111) HfO2 films with Ce, Y or Zr: 2.1 times as large on 5 values (mark 20%); the changes are 46% off; 2 of 2 go the right way. This missed our marks. A remanent value counts only the part of a film that is polar and switches."], "members": [{"member": "Hf0.5Zr0.5O2", "PBEsol": 71.4}, {"member": "HfO2", "PBEsol": 71.9}, {"member": "ZrO2", "PBEsol": 71.0}], "agreement": {"margin": 0.3, "all methods": {"on_each_member's_sign": {"agree": 3, "disagree": 0}, "on_each_pair's_order": {"agree": 1, "disagree": 0, "too_close_to_tell": 2}}}}]}